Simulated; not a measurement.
{"formula": "TiRhPtGa", "space_group": "I-4m2", "property": "relaxed structure and formation energy", "method": {"name": "r²SCAN", "program": "dft", "known_error": "On alloys and other crystals with few anions or none in our tests, it missed measured formation enthalpies by 0.05 eV per atom and volumes by 1.5% on average. Its competing phases and elements may have used one too. Put on one zero, their energies agreed within 0.13 meV per atom in nine of ten, but about one magnetic run in fifty ended in another state."}, "notes": ["A learned potential took the relaxation's first steps, and DFT finished it. No distortion of lower symmetry was looked for, except any that an order of spins or orbitals brings, so the crystal may be unstable against one.", "The values with spin–orbit coupling rest on a further run, with no atom moved. All the others leave it out.", "The hull is built from a list of measured and predicted phases of these elements, in the same method. Most of those were relaxed by a learned potential and then loosely by DFT, which in a few left the potential's cell as it was.", "In our tests the cohesive energies of 22 transition metals missed by 0.4 eV per atom on average, and a compound carries its elements' errors in proportion.", "The states at the Fermi level are averaged over about 0.1 eV.", "The formation energy is relative to ω-Ti (lower in r²SCAN than its usual form), fcc Rh, fcc Pt and α-Ga.", "Our list of phases has no other structure of this formula, so none was compared."], "values": {"formation_energy_eV_per_atom": -0.941, "energy_above_hull_meV_per_atom": 0, "cohesive_energy_eV_per_atom": 5.6, "band_gap_eV": 0.0, "states_at_fermi_level_per_eV_per_atom": 0.21, "unenhanced_sommerfeld_coefficient_mJ_per_K2_per_mol_of_atoms": 0.49, "density_g_per_cm3": 11.93, "volume_Å3_per_atom": 14.46, "magnetic_order": "none", "formation_energy_with_spin_orbit_eV_per_atom": -0.932, "band_gap_with_spin_orbit_eV": 0.0, "states_at_fermi_level_with_spin_orbit_per_eV_per_atom": 0.2, "dimensions_of_bonding": 3, "is_polar": false, "nearest_neighbours_Å": {"Rh–Ga": 2.7, "Ti–Pt": 2.7, "Ti–Rh": 2.7}, "neighbours": {"Ti": "4 Rh at 2.70 Å, 4 Pt at 2.70 Å and 4 Ga at 2.81 Å [cuboctahedron]", "Rh": "4 Ti at 2.70 Å, 4 Ga at 2.70 Å and 4 Pt at 2.81 Å [cuboctahedron]", "Pt": "4 Ti at 2.70 Å, 4 Ga at 2.70 Å and 4 Rh at 2.81 Å [cuboctahedron]", "Ga": "4 Rh at 2.70 Å, 4 Pt at 2.70 Å and 4 Ti at 2.81 Å [cuboctahedron]"}, "shortest_distances_of_other_pairs_Å": {"Ti–Ti": 3.98, "Rh–Rh": 3.98, "Pt–Pt": 3.98, "Ga–Ga": 3.98}, "lowest_mixture_of_other_formulas": [{"formula": "Pt2TiGa", "space_group": "P6_3/mmc", "share_of_atoms": 0.5, "formation_energy_eV_per_atom": -0.897, "structure_is_from": "Alexandria"}, {"formula": "Rh2TiGa", "space_group": "I4/mmm", "share_of_atoms": 0.5, "formation_energy_eV_per_atom": -0.951, "structure_is_from": "OQMD"}], "energy_above_that_mixture_meV_per_atom": -17}, "structure": {"cell": {"a": 3.976, "c": 7.317}, "sites": [["Ti", "2a", 0, 0, 0], ["Rh", "2c", 0, 0.5, 0.25], ["Pt", "2d", 0, 0.5, 0.75], ["Ga", "2b", 0, 0, 0.5]], "relaxed_in": "r²SCAN", "before_relaxation": {"source": "a calculated one from the Alexandria database", "space_group": "I-4m2", "cell": {"a": 4.013, "c": 7.358}, "sites": [["Ti", "2a", 0, 0, 0], ["Rh", "2c", 0, 0.5, 0.25], ["Pt", "2d", 0, 0.5, 0.75], ["Ga", "2b", 0, 0, 0.5]]}}, "notes_on_the_results": {"notes": ["The relaxed crystal is itself among the listed phases, one from Alexandria.", "No lower state came from starting with parallel or opposed spins.", "It has no gap, as the valence and conduction bands overlap, by at least 0.61 eV.", "With spin–orbit coupling it has no gap, as the valence and conduction bands overlap by at least 0.60 eV. Without it there is none, as they overlap by at least 0.61 eV. The two overlaps come from different k-points, so a change in them needn't all be the coupling's."]}, "run_times": {"relaxation_and_ground_state": ["The learned potential PET-MAD, first guess at the structure, which DFT may not use (4 atoms): 8 s on 4 vCPUs (Intel Xeon).", "r²SCAN single point, 8 runs: from 7 s (4 atoms, 600 k-points, light settings) to 32 s (8 atoms, 300 k-points, spin-polarised, light settings) on 4 vCPUs (AMD EPYC), summing to 2.0 min.", "r²SCAN relaxation (4 atoms, 9×9×9 k-mesh, 5 steps): 18 s on 4 vCPUs (AMD EPYC).", "r²SCAN relaxation (4 atoms, 3,456 k-points, 5 steps): 14 s on 16 vCPUs (AMD EPYC).", "r²SCAN single point with band energies, 3 runs (4 atoms, 800 k-points): from 10 s (bands at 22 k-points) to 19 s (bands at 301 k-points) on 4 vCPUs (AMD EPYC), summing to 40 s.", "r²SCAN single point with band energies (4 atoms, 800 k-points, bands at 1,196 k-points): 18 s on 16 vCPUs (AMD EPYC).", "r²SCAN single point with density of states (4 atoms, 15×15×15 k-mesh): 30 s on 4 vCPUs (AMD EPYC).", "r²SCAN+SOC single point with density of states (4 atoms, 15×15×15 k-mesh): 26 s on 16 vCPUs (AMD EPYC).", "r²SCAN+SOC single point with band energies (4 atoms, 15×15×15 k-mesh, bands at 11 k-points): 25 s on 16 vCPUs (AMD EPYC).", "Together these used 37 vCPU-minutes."]}}